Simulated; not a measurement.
{"formula": "Zr3N2", "space_group": "Immm", "property": "shifts of the vibrations at Γ with pressure", "method": {"name": "harmonic modes at Γ, from force constants by perturbation theory in r²SCAN, in cells with 2% less and more volume, with the shape and atoms relaxed", "program": "The DFT code, with our own scripts for the modes and their slopes", "known_error": "In our only test on a metal, Sb, the slope was nearly twice the measured one, while in 14 insulators without moments, half of 62 measured slopes, all under 10 cm⁻¹ per GPa, were met within 0.4."}, "notes": ["A Grüneisen parameter is −d ln ν/d ln V, and a slope is that times the frequency over the bulk modulus, both at zero pressure and 0 K.", "In our tests, two codes' Grüneisen parameters differed by up to 0.15 for lines above 170 cm⁻¹, and mostly by up to 0.4 for those from 90 to 150, and none under 90 was compared. For a line near 90 cm⁻¹ that pressure softens fast, they were −5.9 and −4.4.", "In our tests on 20 non-magnetic metals in r²SCAN, 1.5 times the k-points along each axis changed the highest line's Grüneisen parameter by 3% or less in 18, and by 10 and 14% in the other two.", "The k-points can move a metal's low modes far: in our tests a denser mesh raised one by half in one metal, and made a large imaginary one real in another."], "caution": "Some of these results are doubtful; see the notes after them.", "structure": {"cell": {"a": 3.277, "b": 4.512, "c": 9.909}, "sites": [["Zr", "2a", 0, 0, 0], ["Zr", "4i", 0, 0, 0.3195], ["N", "4j", 0.5, 0, 0.1632]], "relaxed_in": "r²SCAN", "starting_structure": "a calculated one from the Open Quantum Materials Database"}, "values": {"highest_mode_slope_cm-1_per_GPa": 3.9, "highest_mode_gruneisen_parameter": 1.43, "least_gruneisen_parameter_of_modes_from_50_cm-1": 0.45, "modes": [{"frequency_cm-1": 155, "symmetry": "B2u", "allowed_in": "infrared", "gruneisen_parameter": 1.4, "slope_cm-1_per_GPa": 1.1, "kinetic_energy_and_motion": "Zr 94%"}, {"frequency_cm-1": 176, "symmetry": "B3u", "allowed_in": "infrared", "gruneisen_parameter": 2.16, "slope_cm-1_per_GPa": 2.0, "kinetic_energy_and_motion": "Zr 100%"}, {"frequency_cm-1": 193, "symmetry": "Ag", "allowed_in": "Raman", "gruneisen_parameter": 1.71, "slope_cm-1_per_GPa": 1.7, "kinetic_energy_and_motion": "Zr 97%"}, {"frequency_cm-1": 205, "symmetry": "B2g", "allowed_in": "Raman", "gruneisen_parameter": 0.51, "slope_cm-1_per_GPa": 0.6, "kinetic_energy_and_motion": "Zr 100%"}, {"frequency_cm-1": 223, "symmetry": "B3g", "allowed_in": "Raman", "gruneisen_parameter": 0.45, "slope_cm-1_per_GPa": 0.5, "kinetic_energy_and_motion": "Zr 89%"}, {"frequency_cm-1": 238, "symmetry": "B1u", "allowed_in": "infrared", "gruneisen_parameter": 1.78, "slope_cm-1_per_GPa": 2.2, "kinetic_energy_and_motion": "Zr 100%"}, {"frequency_cm-1": 457, "symmetry": "B1u", "allowed_in": "infrared", "gruneisen_parameter": 1.62, "slope_cm-1_per_GPa": 3.9, "kinetic_energy_and_motion": "N 91%; stretches Zr–N"}, {"frequency_cm-1": 472, "symmetry": "B3g", "allowed_in": "Raman", "gruneisen_parameter": 1.83, "slope_cm-1_per_GPa": 4.5, "kinetic_energy_and_motion": "N 89%; stretches Zr–N"}, {"frequency_cm-1": 485, "symmetry": "Ag", "allowed_in": "Raman", "gruneisen_parameter": 1.57, "slope_cm-1_per_GPa": 4.0, "kinetic_energy_and_motion": "N 97%; stretches Zr–N"}, {"frequency_cm-1": 492, "symmetry": "B2u", "allowed_in": "infrared", "gruneisen_parameter": 1.88, "slope_cm-1_per_GPa": 4.8, "kinetic_energy_and_motion": "N 85%; stretches Zr–N"}, {"frequency_cm-1": 498, "symmetry": "B3u", "allowed_in": "infrared", "gruneisen_parameter": 1.6, "slope_cm-1_per_GPa": 4.2, "kinetic_energy_and_motion": "N 91%; stretches Zr–N"}, {"frequency_cm-1": 518, "symmetry": "B2g", "allowed_in": "Raman", "gruneisen_parameter": 1.43, "slope_cm-1_per_GPa": 3.9, "kinetic_energy_and_motion": "N 100%; stretches Zr–N"}], "bulk_modulus_GPa": 191, "percent_change_of_axes_for_1_percent_of_volume": {"a": 0.35, "b": 0.27, "c": 0.39}}, "ground_state": {"method": "r²SCAN", "program": "dft", "energy_above_hull_meV_per_atom": 9, "magnetic_order": "none"}, "notes_on_the_results": {"notes": ["If it's really a metal, free electrons largely hide the infrared lines.", "A separate calculation of its harmonic spectrum, by frozen waves, found no imaginary mode at its own wavevectors."]}, "run_times": {"this_property": ["r²SCAN relaxation in a fixed cell, 6 runs (5 atoms, 1,125 k-points): from 8 s to 13 s (both of those: 3 steps) on 16 vCPUs, summing to 65 s.", "r²SCAN DFPT Γ-point phonons with their ground state, 3 runs (5 atoms, 1,125 k-points): 3.2 to 5.7 min each on 16 vCPUs (Intel Xeon), summing to 13 min.", "Together these used 3.9 vCPU-hours."]}}